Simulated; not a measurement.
{"what": "Modifying a surface, as before an etch: added S, on bare Rh(100)", "coverage": "8 S atoms in the cell, which is 7.0 per nm², or 1/2 for each (1×1) cell of the unreconstructed face", "series": "The coverage changes, through 1, 4, 8, 12 and 16 in the cell.", "method": "Plane-wave PAW DFT in our DFT code, with a smooth cutoff centred on 570 eV, a Γ-centred 3×3 mesh, a dipole correction, and Gaussian smearing of 0.2 eV, extrapolated to zero. Slabs and gases were relaxed in r²SCAN+rVV10. RPBE and rev-vdW-DF2 are single points on the r²SCAN+rVV10 structures and lattice, and of those only rev-vdW-DF2 has dispersion. The cell keeps the untreated lattice, so a modified layer can be strained. Energies have no zero-point, thermal or spin–orbit terms, and none is a barrier. Each slab's energy had a search for lower electronic states, spin-polarised ones included. Each gas is the lowest of a few shapes, in each functional's own lowest spin, which needn't be the measured ground state.", "starting_surface": "Rh₈₀, over 114.8 Å². The slab was cut from the bulk crystal, with 5 atomic layers. The lowest 2 are held at the bulk's places.", "search": "Basin hopping with short anneals, on the learned potentials PET-MAD-XS and PET-MAD-S (1.6), which have no spin, tried 16,976 structures, with the added atoms on the surface, in its bonds and beneath it. The lowest structures with other added elements were also tried here, first on a learned potential. The surface's own atoms could move, but none was added or lost. A structure didn't count if a molecule had come off, if two like added atoms had bonded, if one lay among the held atoms, or if it stood over 6 Å above the starting top. DFT calculated 5 of them and relaxed 2, with PET-MAD-S choosing the optimiser's steps. DFT ranked them without spin, apart from the few that had a search for lower states. The lowest in this cell needn't be the real surface's form, nor one that it can reach.", "known_errors": "This kind's check against measurements passed for structures, and missed for energies and levels. In r²SCAN+rVV10, 25 bond lengths of adatoms on metals, Si and Ge were off by a mean 1.3% (0.03 Å), and the commonest site was right in all 30 layers, though for I on Ni(100) the lowest structure was a rebuilt one, and not the measured overlayer. It overbound H, O, Cl and I on metals by a mean 12% of the bond to the free atom (0.41 eV in 14 cases, against a mark of 8%), and by 28% in the four with a halogen. On those 14, rev-vdW-DF2 erred by 12% and RPBE by 5%. They take the lowest calculated coverage, which can be below the measured one. In r²SCAN+rVV10, eight changes of a work function, ionisation energy or electron affinity were off by a mean 38% (0.51 eV, against a mark of 25%), and 11 of 12 measured signs were right. The largest error was 87% (2.6 eV), for O on diamond, where the search found a rebuilt layer that the real surface needn't have. Against nine measured enthalpies of reactions among main-group gases, the bare electronic energies were off by a mean 2% (0.16 eV) in r²SCAN+rVV10, 8% in RPBE, 5% in rev-vdW-DF2 and 2% in HSE06. Against four of tungsten's fluorides, which also lack spin–orbit coupling, r²SCAN+rVV10 overbound by a mean 7% (0.9 eV). Removal energies haven't been checked against measurements, and aren't etch rates. They can jump by several eV between coverages, with how well the hole heals. Of about 1,600 whose remaining atoms another calculation also reached, a fifth were over 10% lower with the rest in its lowest known form. RPBE's removal energies can be far below the others'. In one test each on Si, TiN and HfO₂, relaxing the slabs in RPBE at its own volume raised them by 1, 5 and 19% (up to 0.65 eV), which closed under a fifth of that difference. A second search, twice as hard and from another seed, ended over 0.05 eV a cell above or below the first in 3 of 78 plain overlayers, and in 33 of 76 rebuilt layers. Those 33 differed by a median 3% of the mean reaction energy (0.04 eV), and four by over 10%. On the same structures and one k-point, VASP differed from our DFT code by a mean 0.7% in both 173 reaction energies (0.01 eV) and 100 removal energies (0.03 eV).", "doubts": ["Some of these results are doubtful; see the notes after them."], "lowest_structure_in_r²SCAN+rVV10": "The added atoms lie on the surface, and break none of its back bonds.", "reaction_energies_eV (negative is downhill)": [{"reaction": "1/2 S₂(g) → S(surface)", "mean_from_the_starting_surface": {"r²SCAN+rVV10": -3.79, "RPBE": -2.91, "rev-vdW-DF2": -3.51}, "methods_on_its_sign": "they agree", "mean_from_4_to_8_in_the_cell": {"r²SCAN+rVV10": -3.63, "RPBE": -2.73, "rev-vdW-DF2": -3.34}}, {"reaction": "S(g) → S(surface)", "mean_from_the_starting_surface": {"r²SCAN+rVV10": -6.22, "RPBE": -5.26, "rev-vdW-DF2": -5.97}, "methods_on_its_sign": "they agree"}, {"reaction": "H₂S(g) → S(surface) + H₂(g)", "mean_from_the_starting_surface": {"r²SCAN+rVV10": -2.97, "RPBE": -2.15, "rev-vdW-DF2": -2.75}, "methods_on_its_sign": "they agree"}], "taking_off_an_atom": {"about": "The energy to take one atom of the surface into the gas, alone or with ligands from within 5 Å. PET-MAD-S ranked up to 12 unlike atoms that have enough within that reach, mostly with only their own and the nearest others, and DFT relaxed what the easiest of those left behind. That had no further search, so each value is an upper bound on its reaction's energy in this cell. A lone atom was taken from a modified site. Bonds and moves are net changes, since a like atom can drop into the hole. Only these products were tried.", "from_this_surface": [{"leaves_as": "Rh(g)", "its_unpaired_electrons_in_r²SCAN+rVV10": 3, "energy_eV": {"r²SCAN+rVV10": 7.25, "RPBE": 6.11, "rev-vdW-DF2": 7.44}, "methods_on_the_sign": "they agree", "bonds_cut": {"Rh–Rh": 8, "Rh–S": 2}, "atoms_tried": 1, "largest_move_of_the_rest_Å": 0.12, "doubts": ["Some of these results are doubtful; see the notes after them."], "notes_on_the_results": {"doubts": ["It's magnetic in r²SCAN+rVV10 (14.4 μB over all atoms) but hardly or not at all in RPBE, so that may be r²SCAN's known excess of magnetism."]}}], "from_the_starting_surface": [{"leaves_as": "Rh(g)", "its_unpaired_electrons_in_r²SCAN+rVV10": 3, "energy_eV": {"r²SCAN+rVV10": 6.48, "RPBE": 5.55, "rev-vdW-DF2": 6.83}, "methods_on_the_sign": "they agree", "bonds_cut": {"Rh–Rh": 8}, "atoms_tried": 1, "largest_move_of_the_rest_Å": 0.04, "doubts": ["Some of these results are doubtful; see the notes after them."], "notes_on_the_results": {"doubts": ["In r²SCAN+rVV10 the program warned of: unconfirmed nonmagnetic state."]}}]}, "the_modified_layer": {"about": "All in r²SCAN+rVV10, as means over each group. For the surface's own atoms, two numbers are the values before and after the modification. Bonds are judged by distance. A back bond joins two of the starting surface's atoms, other than H and terminal groups, and counts as broken once it's 25% longer or another atom has gone into it. ICOHP (more negative for a stronger covalent bond, and not a bond energy) and the bond order ICOBI come from our DFT code's own, still provisional projection, and compare only between bonds of the same elements. Bader's charges are left out where their basins are in doubt. Löwdin's depend on the projection, and show only trends.", "added_atoms": [{"atoms": "8 S, bonded to 4 Rh", "height_over_those_Å": 1.34, "Bader_charge_e": -0.31, "Löwdin_charge_e": -0.1, "S–Rh": {"length_Å": 2.317, "ICOHP_eV": -2.78, "ICOBI": 0.44}}], "lowest_and_highest_added_atom_over_the_starting_top_Å": [1.43, 1.43], "mean_distance_to_the_nearest_like_added_atom_Å": {"S": 3.79}, "the_surface's_atoms": [{"atoms": "16 Rh, bonded to 2 S of the added atoms", "rise_Å": 0.1, "Bader_charge_e": [-0.04, 0.15], "change_of_Löwdin_charge_e": 0.15, "back_bonds_an_atom": {"before": 8.0, "kept": 8.0}, "kept_back_bonds": {"to": "Rh", "length_Å": [2.65, 2.693], "ICOHP_eV": [-1.33, -1.09], "ICOBI": [0.267, 0.217]}}], "broken_back_bonds_in_the_cell": 0, "the_cell's_net_and_summed_absolute_moments_μB": {"after": [13.26, 14.4], "note": "13.6 of that last sum lies on the held atoms at the slab's back, and not in the modified layer."}}, "levels_eV": {"work_function_before_and_after": {"r²SCAN+rVV10": [5.2, 5.22], "RPBE": [4.92, 4.94], "rev-vdW-DF2": [5.38, 5.23]}, "its_change": {"r²SCAN+rVV10": 0.02, "RPBE": 0.02, "rev-vdW-DF2": -0.15}}, "other_structures": {"others_that_r²SCAN+rVV10_relaxed_to_within_0.01_to_0.2_eV_a_cell": 0, "some_with_other_sites_or_bonds (which needn't be the next lowest)": [{"r²SCAN+rVV10_energy_above_this_one_eV_a_cell": 2.35, "added_atoms": "8 S bonded to 4 Rh. Broken bonds of the surface's own: 6."}]}, "structure": {"about": "Relaxed in r²SCAN+rVV10, in Cartesian Å, and without its 32 deepest atoms.", "cell": [[10.714, 0.0, 0.0], [0.0, 10.714, 0.0], [0.0, 0.0, 27.0]], "added": ["S 8.04 5.36 10.94", "S 10.71 2.68 10.94", "S 2.68 5.36 10.94", "S 2.68 10.71 10.94", "S 5.36 2.68 10.94", "S 5.36 8.04 10.94", "S 10.71 8.04 10.94", "S 8.04 10.71 10.94"], "others": ["Rh 1.34 1.34 9.61", "Rh 6.70 6.70 9.61", "Rh 6.70 9.37 9.61", "Rh 6.70 1.34 9.61", "Rh 6.70 4.02 9.61", "Rh 9.37 6.70 9.61", "Rh 9.37 9.37 9.61", "Rh 9.37 1.34 9.61", "Rh 9.37 4.02 9.61", "Rh 1.34 6.70 9.61", "Rh 1.34 9.37 9.61", "Rh 1.34 4.02 9.61", "Rh 4.02 6.70 9.61", "Rh 4.02 9.37 9.61", "Rh 4.02 1.34 9.61", "Rh 4.02 4.02 9.61", "Rh 0.00 0.00 7.68", "Rh 5.36 5.36 7.68", "Rh 5.36 0.00 7.68", "Rh 8.04 8.04 7.68", "Rh 8.04 2.68 7.68", "Rh 0.00 5.36 7.68", "Rh 2.68 8.04 7.68", "Rh 2.68 2.68 7.68", "Rh 5.36 8.04 7.66", "Rh 5.36 2.68 7.66", "Rh 8.04 5.36 7.66", "Rh 8.04 0.00 7.66", "Rh 0.00 8.04 7.66", "Rh 0.00 2.68 7.66", "Rh 2.68 5.36 7.66", "Rh 2.68 0.00 7.66", "Rh 4.02 4.02 5.78", "Rh 4.02 6.70 5.78", "Rh 4.02 9.37 5.78", "Rh 4.02 1.34 5.78", "Rh 6.70 4.02 5.78", "Rh 6.70 6.70 5.78", "Rh 6.70 9.37 5.78", "Rh 6.70 1.34 5.78", "Rh 9.37 4.02 5.78", "Rh 9.37 6.70 5.78", "Rh 9.37 9.37 5.78", "Rh 9.37 1.34 5.78", "Rh 1.34 4.02 5.78", "Rh 1.34 6.70 5.78", "Rh 1.34 9.37 5.78", "Rh 1.34 1.34 5.78"]}, "notes_on_the_results": {"doubts": ["It's magnetic in r²SCAN+rVV10 (14.4 μB over all atoms) but hardly or not at all in RPBE, so that may be r²SCAN's known excess of magnetism.", "In r²SCAN+rVV10 the program warned of: unconfirmed state.", "In RPBE the program warned of: unconfirmed state.", "In rev-vdW-DF2 the program warned of: unconfirmed state.", "Of the starting surface: In r²SCAN+rVV10 the program warned of: unconfirmed nonmagnetic state."]}, "run_times": ["r²SCAN+rVV10 relaxation of the starting surface in our DFT code, with other functionals' single points (80 atoms): 3,024 s on 16 vCPUs (AMD EPYC).", "r²SCAN+rVV10 relaxations of a gas in our DFT code, with other functionals' single points, 5 runs (1 to 3 atoms): 29 to 671 s each on 8 vCPUs (AMD EPYC).", "relaxations with the treatment undone, on the learned potential PET-MAD-S (1.6): 25 s on 32 vCPUs (Intel Xeon 6975P-C).", "r²SCAN+rVV10 relaxations of the surfaces that products leave behind, in our DFT code, with other functionals' single points, 2 runs (79 to 87 atoms): 1,570 to 3,544 s each on 32 vCPUs (AMD EPYC, Intel Xeon).", "basin hopping on the learned potentials PET-MAD-XS and PET-MAD-S (1.6), 2 runs (88 atoms): 1,135 to 1,350 s each on 16 vCPUs (AMD EPYC, Intel Xeon).", "r²SCAN+rVV10 relaxations of a coverage's candidates in our DFT code, with other functionals' single points (88 atoms): 8,674 s on 32 vCPUs (Intel Xeon).", "relaxations with a learned potential, and not DFT (88 atoms): 1 s on one shared H100."]}